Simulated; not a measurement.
{"property": "core-level binding energies and their shifts (XPS)", "surface": "β-Si₃N₄(0001) with 6.0 NH₂ and 6.0 NH per nm²", "species": "AlEt3 (triethylaluminium), adsorbed whole. Its Al is bonded to 1 N of the surface.", "structure_from": "r²SCAN+rVV10 in our DFT code relaxed it, after a search with a learned potential. It's the lowest structure found in which the adsorbate stays whole, and its reactions, which may lead lower, weren't searched for. In that functional it lies at -1.62 eV from the clean slab and the free adsorbate.", "series": ["Core levels after adsorption of compounds of Al on β-Si₃N₄(0001) with 6.0 NH₂ and 6.0 NH per nm², changing the ligands", "Core levels after adsorption of AlEt3 on NHx-ended nitrides, changing the nitride", "Core levels after adsorption of AlEt3 on the metals, nitrides and oxides that meet in selective deposition, changing the surface", "Core levels after adsorption of AlEt3 on β-Si₃N₄(0001), changing how the surface is ended"], "slab": "The slab was cut from the bulk crystal, with five atomic planes. Its lowest layers are held at the bulk's places, and their cut bonds are capped with H. Its top was annealed with the learned potential PET-MAD-S 1.6, and r²SCAN+rVV10 then chose among several forms. Here its cell has 45 Si, 69 N, 60 H, Al and 6 C in all, on 1.50 nm², which makes 0.67 of the added species per nm². The crystal's own narrow channels run straight through the slab, to its held back.", "definition": "A binding energy is the energy that takes one electron out of that atom's core shell, with the other electrons relaxed and the nuclei held, as in the main line of an X-ray photoelectron spectrum (XPS). It counts from the clean face's vacuum level, with the substrate's own lines held where they are on the clean face, as spectra are aligned in practice. A measured spectrum counts from the sample's Fermi level, and so lies several eV lower, so it's the distances between the lines here, the substrate's included, that compare with one. A shift is this line less the other, so that a positive one is a higher binding energy. Its initial-state part is the change in the depth of the shell's Kohn–Sham level without a hole, and its final-state part is the rest, which is negative where the hole is better screened. Satellites, multiplets and vibrations are left out.", "method": "Plane-wave PAW DFT in VASP 6.6.1, in r²SCAN, HSE06 and PBEsol, all on that one structure, with a cutoff of 450 eV, real-space projectors, Gaussian smearing of 0.05 eV, the Γ point, and the Coulomb kernel cut off across the vacuum. The PAW files are Si_GW, N_GW, H, Al_GW and C. Each energy is the difference of two self-consistent total energies, with and without the hole (ΔSCF). The hole is spherical and has no spin, and the rest of the core is frozen. The runs have no spin. The electron leaves the slab. Our own classical correction turns the thin slab, with a hole in every cell, into a thick solid with one hole. It treats the hole as a charge in a layered dielectric (after Komsa and Pasquarello, Phys. Rev. Lett. 110, 095505, 2013), whose permittivity is the slab's own answer to a field in r²SCAN. With a hole the bands' fillings are held, with few or no empty bands, so VASP's warnings of too few bands and of their order are expected. The energy is minimised until a step gains under 3 meV, or for at most 16 steps (twice, if those still gain over 30), in PBEsol from the ground state's orbitals, and then in each other functional from the last one's. That aims at the state which grows out of the ground state, though where the hole pulls an empty level down, electrons can drift into it. Charges are Bader's, from critic2, and count the hole's own. They're only a rough guide to a shift, since a hole makes its atom's basin swell, and the border between two atoms of one element moves easily. So a species' gain of Bader electrons overstates what the hole draws from the slab, most of all where its atom is bonded to the surface. A bond here is a distance within about 0.4 Å of the sum of two covalent radii.", "scale": "The calculation gives only differences, so each functional is made to match one measured line of each element, which no shift depends on: Al 2p3/2 at 72.7 eV from the Fermi level in aluminium (as given by Preobrajenski et al., 2021), with HSE06 made to match r²SCAN on AlCl3 gas instead; C 1s at 290.84 eV in CH4 gas (as given by Wang and Chong, 2025); N 1s at 405.52 eV in NH3 gas (as given by Jana and Herbert, 2023); Si 2p3/2 at 107.1 eV in SiH4 gas (our estimate from the 107.3 eV that Ozaki et al., 2016 give for Si 2p, which we take for the doublet's centre). ", "known_errors": "Our lab check was on OH, water and small molecules on oxides, half of them on TiO₂. r²SCAN missed 14 measured shifts between two lines of one element in one sample by 0.30 eV on average, or 11% of their mean size (HSE06 by 0.31 eV and PBEsol by 0.29 eV), and by 1.1 at most, and had the right sign in 14 of the 14 of 0.2 eV or more. It missed 4 distances between lines of unlike elements by 0.34 eV on average, or 0.16% (HSE06 by 0.26 eV and PBEsol by 0.53 eV), and by 0.5 at most. That met our own marks. It had no case like this one, with such a species on this sort of substrate, so these values' errors may be larger. The scale of Al is set in a metallic crystal, and carries over to other materials less well. On such scales r²SCAN's binding energies of gases were off from measurements by -0.1 to +0.1 eV for Sn, -1.2 to -0.3 eV for Ti, -1.1 to -0.3 eV for Cr, +0.3 to +0.4 eV for Fe and +0.2 to +0.9 eV for Co (at most 0.3%), and no other element was tested. A distance between such a line and another element's has that error too, and shifts between like compounds should be surer. On the molecules by which we chose the PAW files, r²SCAN's shifts differed on average from those of all-electron PySCF, whose whole core relaxes, by 0.15 eV for Al (6%; 6 molecules; 0.09 eV in the final-state part alone), 0.05 eV for C (1%; 10 molecules; 0.03 eV in the final-state part alone), 0.04 eV for N (1%; 8 molecules; 0.02 eV in the final-state part alone) and 0.18 eV for Si (7%; 6 molecules; 0.11 eV in the final-state part alone). In tests on a few insulators and semiconductors, a line moved by 0.03 eV on average and 0.16 at most with the holes twice as far apart, at the same coverage (21 holes, in PBEsol); by 0.03 eV on average and 0.10 at most with a thicker slab (9 holes, in PBEsol); by 0.01 eV on average and 0.08 at most with a finer k-mesh (15 holes, in PBEsol); by 0.03 eV on average and 0.13 at most with a cutoff of 600 eV and exact projectors (9 holes, in r²SCAN). Between our thin slabs of one compound, the distance of the substrate's own lines from each other varies by up to about 0.4 eV (0.7 in SrTiO₃). No shift of a surface species from a free molecule was checked against measurements, and such a one also has the error of the face's vacuum level. The lines are for this coverage, and include the field of the species in the other cells. In three PBEsol tests outside metals, a quarter of the coverage moved a line by 0.14 to 0.37 eV, or 14 to 27% of the species' change to the vacuum level. A line also depends on its structure: bonds 0.02 Å shorter moved one molecule's Hf 4f by 0.22 eV.", "substrate": {"about": "Its own lines are of a hole on one atom near the clean slab's middle, which is only 4 Å under its outermost atoms, moved by their initial-state shifts to the mean of that element's atoms there.", "binding_energy_eV": {"Si 2p3/2": {"r²SCAN": 104.67, "HSE06": 104.68, "PBEsol": 104.55}, "N 1s": {"r²SCAN": 400.42, "HSE06": 400.44, "PBEsol": 400.55}}, "standard_deviation_of_those_atoms'_levels_in_r²SCAN_eV": {"Si": 0.05, "N": 0.1}, "electronic_permittivity_in_the_slab's_middle_in_r²SCAN": 4.0, "change_of_the_vacuum_level_from_the_clean_face's_in_r²SCAN_eV": 1.04}, "lines": [{"line": "Al 2p3/2", "atom": "Al1", "which_is": "Al in AlEt3, bonded to 3 C, and to N of the surface", "atoms_like_it_with_itself": 1, "bond_lengths_ang": {"C": [1.99, 1.99, 2.0], "surface N": [2.03]}, "height_over_the_clean_face's_outermost_heavy_atom_ang": 2.0, "binding_energy_eV": {"r²SCAN": 75.78, "HSE06": 75.69, "PBEsol": 75.7}, "shifts": [{"from": "free AlEt3's Al bonded to 3 C", "eV": {"r²SCAN": -3.13, "HSE06": -3.18, "PBEsol": -3.17}, "initial-state_part_in_r²SCAN_eV": -1.99, "final-state_part_in_r²SCAN_eV": -1.14}], "in_r²SCAN": {"bader_charge_without_and_with_the_hole_e": [2.29, 2.35], "species'_gain_of_bader_electrons_with_the_hole": 0.17, "correction_for_the_hole's_images_already_included_eV": 2.44}}, {"line": "C 1s", "atom": "C2", "which_is": "C in AlEt3, bonded to 2 H, C and Al", "atoms_like_it_with_itself": 3, "bond_lengths_ang": {"H": [1.1, 1.1], "C": [1.54], "Al": [1.99]}, "height_over_the_clean_face's_outermost_heavy_atom_ang": 2.6, "binding_energy_eV": {"r²SCAN": 286.98, "HSE06": 287.0, "PBEsol": 287.1}, "shifts": [{"from": "free AlEt3's C bonded to 2 H, C and Al", "eV": {"r²SCAN": -2.38, "HSE06": -2.4, "PBEsol": -2.38}, "initial-state_part_in_r²SCAN_eV": -1.51, "final-state_part_in_r²SCAN_eV": -0.87}], "in_r²SCAN": {"bader_charge_without_and_with_the_hole_e": [-0.6, -1.27], "species'_gain_of_bader_electrons_with_the_hole": 0.07, "range_of_the_like_atoms'_initial-state_shifts_from_this_one_eV": [-0.02, 0.1], "correction_for_the_hole's_images_already_included_eV": 2.49}}, {"line": "C 1s", "atom": "C3", "which_is": "C in AlEt3, bonded to 3 H and C", "atoms_like_it_with_itself": 3, "bond_lengths_ang": {"H": [1.09, 1.09, 1.1], "C": [1.54]}, "height_over_the_clean_face's_outermost_heavy_atom_ang": 2.8, "binding_energy_eV": {"r²SCAN": 288.28, "HSE06": 288.28, "PBEsol": 288.29}, "shifts": [{"from": "free AlEt3's C bonded to 3 H and C", "eV": {"r²SCAN": -2.07, "HSE06": -2.08, "PBEsol": -2.08}, "initial-state_part_in_r²SCAN_eV": -1.11, "final-state_part_in_r²SCAN_eV": -0.96}], "in_r²SCAN": {"bader_charge_without_and_with_the_hole_e": [0.04, -1.08], "species'_gain_of_bader_electrons_with_the_hole": 0.06, "range_of_the_like_atoms'_initial-state_shifts_from_this_one_eV": [-0.1, 0.07], "correction_for_the_hole's_images_already_included_eV": 2.51}}, {"line": "N 1s", "atom": "N4", "which_is": "surface N bonded to 2 H and Si, and to Al of the species", "atoms_like_it_with_itself": 1, "bond_lengths_ang": {"H": [1.02, 1.03], "Si": [1.78], "species Al": [2.03]}, "hydrogen_bonds": ["donated to N, 1.98 Å from the H"], "height_over_the_clean_face's_outermost_heavy_atom_ang": 0.0, "binding_energy_eV": {"r²SCAN": 402.68, "HSE06": 402.7, "PBEsol": 402.61}, "shifts": [{"from": "the substrate's own line", "eV": {"r²SCAN": 2.26, "HSE06": 2.26, "PBEsol": 2.06}, "initial-state_part_in_r²SCAN_eV": 1.56, "final-state_part_in_r²SCAN_eV": 0.7}], "in_r²SCAN": {"bader_charge_without_and_with_the_hole_e": [-1.73, -1.51], "correction_for_the_hole's_images_already_included_eV": 2.18}}], "agreement_of_the_functionals": {"shifts_whose_sign_they_agree_on": 4, "shifts_whose_sign_they_disagree_on": 0, "their_mean_span": "0.07 eV, or 3% of the shifts' mean size"}, "clean_face's_top_atoms'_binding_energies_in_r²SCAN_eV": ["N bonded to 2 H and Si, 0.0 Å deep: 402.16", "N bonded to H and 2 Si, 1.5 Å deep: 400.95", "N bonded to 3 Si, 1.2 Å deep: 400.59", "N bonded to 3 Si, 2.9 Å deep: 400.64"], "structure": {"about": "In Å, with z along the outward normal. The atoms with lines are numbered, and the rest of the species and the slab's nearest atoms follow.", "cell_ang": [[13.158, 0.0, 0.0], [-6.579, 11.395, 0.0], [0.0, 0.0, 23.0]], "atoms": ["Al1 0.00 0.00 0.00", "C2 -1.91 0.09 0.56", "C3 -2.58 -1.27 0.78", "N4 0.21 -0.24 -2.00", "H -3.62 -1.19 1.13", "H -2.59 -1.88 -0.13", "H -2.04 -1.85 1.53", "H -1.90 0.63 1.51", "H -2.52 0.72 -0.10", "C 2.45 -1.64 0.27", "C 0.95 -1.68 0.55", "H 2.93 -0.81 0.80", "H 2.98 -2.56 0.57", "H 2.68 -1.50 -0.80", "H 0.50 -2.54 0.03", "H 0.78 -1.88 1.61", "C 1.21 1.72 2.02", "C 1.07 1.60 0.49", "H 0.23 1.85 2.49", "H 1.65 0.81 2.45", "H 1.83 2.56 2.34", "H 2.08 1.51 0.06", "H 0.65 2.54 0.10", "H 1.23 -0.31 -2.05", "H -0.09 -1.21 -2.20", "Si -0.25 0.70 -3.44", "H 2.13 3.10 -1.15", "H -3.11 -0.19 -1.85", "H -2.33 -3.32 -1.89", "H -1.17 3.18 -1.16", "H -4.53 -0.68 -1.17", "H 4.22 -2.35 -2.78", "H -1.17 -4.24 -1.15", "H 2.00 -4.41 -1.18", "N -4.08 -0.39 -2.03", "H 3.12 0.48 -2.65", "H 5.31 -0.75 -1.23", "N 0.41 2.26 -3.27", "H 1.18 -2.74 -2.85", "N 0.39 -2.63 -3.50", "H -2.29 1.53 -2.80", "N -1.95 0.85 -3.48", "N 2.57 3.38 -2.02", "H 3.50 -4.06 -1.80", "N 0.17 -0.17 -4.88", "N 4.97 -0.16 -1.97", "N 2.53 -4.22 -2.01"]}, "run_times": ["the ground state of a slab in VASP, in PBEsol and then r²SCAN and then HSE06, with its answer to a field (181 atoms): 1,271 s on 16 vCPUs (AMD EPYC).", "a core hole of a slab in VASP, in PBEsol and then r²SCAN and then HSE06, 4 runs (181 atoms): 931 to 1,325 s each on 16 vCPUs (AMD EPYC)."]}